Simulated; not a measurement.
{"material": "amorphous Nb₂O₅", "defect": "interstitial B", "method": "These results are calculated by density functional theory, in the hybrid HSE06 unless a key names another functional. The film is modelled by 6 periodic cells, with no surface, which were chosen from 8 for a low energy and a wide gap. First the learned potential PET-MAD-S 1.6 quenched them from the melt at about 60 K/ps, with springs to keep hot anions from pairing. r²SCAN then aged each by keeping whichever of over 100 local disturbances lowered it, and r²SCAN+rVV10 relaxed it to zero stress. Plain r²SCAN then relaxed its atoms once more. Each site is a random hollow of a cell. The film only relaxes about the defect, and isn't melted or annealed with it, so an impurity that was there during growth may be bonded otherwise. The search can move the defect by a bond or more, and to another place at each charge. Our plane-wave PAW DFT code relaxed each charge at fixed volume and spin, first in r²SCAN (500 eV) from distorted starts and from the neighbouring charges' structures, and then in HSE06 (450 eV) from the best of those, at Γ. Spin–orbit coupling and zero-point motion are left out. Charged cells have Kumagai and Oba's correction, and vertical levels that of Gake et al., both in our own code, with the film's dielectric constants from perturbation theory in r²SCAN, at Γ in one to three of its cells. A carrier that is trapped away from the defect gets a point charge of its own, even in a neutral cell. Where such a neutral has one pair and no spin, the defect's point charge is shifted by the dipole of the ions' moves. With a distant carrier the correction is rough, and can be off by more than the error stated below.", "known_error": "In our tests, mostly on vacancies, H and main-group guests in oxides and nitrides, a site's thermodynamic level in HSE06 moved by 0.05 eV in VASP at the same structures (root mean square), by 0.2 in a cell four times as large, and by 0.2 with 60% more starts, which moved a mean of six sites by 0.1. Most hardly moved, and a few by 1 eV or more. Those starts moved HSE06's vertical levels by 0.4 eV, and formation energies in both HSE06 and r²SCAN by 0.2, apart from two sites in Si₃N₄. Where we compared them, HSE06's gaps of such cells lay from about 1.5 eV under measured ones (SiO₂ and AlN) to about 1 over (Nb₂O₅), so whether a level near an edge is in a real film's gap isn't settled.", "check_against_measurements": "In HSE06, eleven vertical levels in amorphous oxides were 0.9 eV from measured absorption, photoemission and detrapping energies (root mean square), which misses our bar of 0.6, though an absorption also has the attraction that these leave out. The error in a change was 1.2 eV, against 2.1 for predicting none. HSE06's thermodynamic levels in two silicate glasses failed against redox potentials in melts: under 80% of pairs were in order, and changes were worse than predicting none. A melt compensates each charge and these cells don't, and the errors follow the defect's charge, by about 1 eV for each unit.", "warnings": ["Some of these results are doubtful; see the notes after them."], "definitions": "A level is the Fermi level at which two relaxed charges are equal in energy, whatever barrier lies between them. A vertical level keeps the atoms of its first charge, and has no attraction between electron and hole. Each method's edges are its own highest filled and lowest empty levels of the same cell with nothing added. They can be tail states, and they and the film's own traps can lie on the miscoordinated atoms that a fast quench leaves. U is the level at which a charge gains an electron less that at which it loses one. It is given only at sites where every carrier is on or beside the defect, and the spin on the B changes in both steps with no bond between anions made or broken, so its mean needn't be the difference of the mean levels. A carrier counts as spread if under about half of it lies in a sphere of 15 atoms' volume. So small a cell can't hold a shallow, hydrogen-like state. A state with no unpaired electron is spin-restricted. Each method has its own state of each charge, which is the lowest that it found before any correction, except that one with a spread carrier has to be 0.7 eV lower to count, and one with a carrier trapped elsewhere 0.5 eV. Charges that weren't tried can be lower, as the film itself can trap further carriers. A bond is any contact within 0.45 Å of the covalent radii's sum that no third atom bridges at over 80°. But two cations, or two anions, that have two N or O neighbours in common count as bonded only if they share a filled orbital near the gap. Formation energies have the Fermi level at the method's own valence edge, and exchange atoms with α-rhombohedral B. They leave out what the glass itself gained, where undoing the defect shows a gain. If the B held all the change, its formal valence would be the charge. An atom's spin or share is that in its Voronoi cell. Where a state lists contacts between the film's cations, two that have an N or O neighbour in common appear only if they share a filled orbital near the gap. A real bond can be missing from that list.", "charges_tried": ["+3", "+2", "+1"], "site": "2 of 6", "place_angstrom": [1.11, 5.34, 9.86], "the_host_cells_atoms_by_number_of_bonds_in_r2scan": {"Nb": {"4": 1, "5": 5, "6": 20, "7": 4}, "O": {"2": 50, "3": 23, "4": 2}}, "structure_before_relaxing_made_from_the_r2scan_host": {"lattice_angstrom": [[11.391, -0.51, 0.042], [-0.488, 11.584, 0.526], [0.043, 0.534, 10.915]], "positions_angstrom": {"Nb1": [5.26, 10.96, 2.83], "Nb2": [8.76, 9.0, 11.28], "Nb3": [1.95, 8.01, 8.81], "Nb4": [6.69, 5.4, 1.23], "Nb5": [4.83, 7.76, 6.17], "Nb6": [0.37, 0.76, 4.22], "Nb7": [-0.12, 10.13, 8.88], "Nb8": [10.24, 8.6, 3.94], "Nb9": [6.65, 6.08, 8.39], "Nb10": [3.52, 9.68, 0.13], "Nb11": [10.43, 5.07, 1.25], "Nb12": [1.67, 3.04, 1.54], "Nb13": [6.79, 10.19, 5.58], "Nb14": [8.67, 8.37, 7.57], "Nb15": [6.38, 10.34, 8.86], "Nb16": [2.92, 10.44, 4.98], "Nb17": [6.58, 2.56, 7.84], "Nb18": [9.64, 4.57, 8.52], "Nb19": [7.45, 6.84, 4.54], "Nb20": [3.63, 2.32, 9.85], "Nb21": [2.87, 5.06, 4.37], "Nb22": [8.82, 2.01, 4.93], "Nb23": [0.56, 8.46, 0.79], "Nb24": [5.5, 2.83, 3.35], "Nb25": [8.36, 11.47, 2.32], "Nb26": [11.1, 1.34, 9.71], "Nb27": [10.67, 5.27, 5.07], "Nb28": [3.59, 5.12, 7.64], "Nb29": [3.33, 1.75, 6.16], "Nb30": [3.07, 6.44, 1.17], "O31": [2.12, 3.67, 3.23], "O32": [10.57, 5.36, 3.07], "O33": [6.5, 6.59, 6.31], "O34": [5.41, 2.52, 9.53], "O35": [3.23, 4.17, 9.18], "O36": [8.13, 2.49, 6.68], "O37": [4.93, 9.71, 1.4], "O38": [3.04, 1.72, 8.12], "O39": [1.25, 2.47, 10.36], "O40": [4.11, 1.92, 4.41], "O41": [6.8, 0.62, 8.24], "O42": [-0.38, 12.03, 8.93], "O43": [7.72, 4.2, 8.6], "O44": [3.11, 11.46, 6.59], "O45": [9.39, 8.85, 9.34], "O46": [6.4, 5.88, 10.19], "O47": [10.06, 7.05, 0.84], "O48": [3.05, 3.86, 6.32], "O49": [1.02, 10.76, 4.89], "O50": [2.6, 4.69, 0.88], "O51": [3.16, 7.76, 10.23], "O52": [10.87, 7.31, 5.12], "O53": [7.07, 10.4, 3.59], "O54": [5.46, 1.19, 2.3], "O55": [9.95, 3.49, 4.77], "O56": [3.2, 8.7, 5.53], "O57": [7.1, 2.83, 4.18], "O58": [0.13, 9.07, 2.55], "O59": [0.27, 8.11, 9.55], "O60": [9.91, 10.48, 4.14], "O61": [1.52, 9.55, 7.83], "O62": [5.31, 2.24, 6.65], "O63": [1.63, 9.46, -0.65], "O64": [8.53, 4.79, 1.21], "O65": [10.33, 0.9, 5.34], "O66": [8.23, 8.64, 5.63], "O67": [2.51, 8.48, 1.42], "O68": [8.92, 9.64, 1.8], "O69": [7.43, 10.2, 10.33], "O70": [8.78, 7.67, 3.35], "O71": [0.76, 1.55, 2.6], "O72": [7.28, 0.09, 0.97], "O73": [0.87, 6.56, 0.96], "O74": [1.09, 5.4, 5.1], "O75": [6.99, 8.11, 8.61], "O76": [4.61, 4.4, 3.96], "O77": [5.0, 10.75, 4.81], "O78": [10.25, 2.72, 8.81], "O79": [8.63, 6.44, 7.97], "O80": [8.7, 5.75, 5.27], "O81": [7.81, 10.2, 7.48], "O82": [2.1, 6.42, 7.87], "O83": [5.89, 3.76, 1.67], "O84": [7.66, 0.34, 5.22], "O85": [1.57, 1.62, 5.44], "O86": [11.38, 3.4, 1.16], "O87": [4.6, 9.93, 9.5], "O88": [5.85, 8.23, 4.63], "O89": [6.75, 5.88, 3.15], "O90": [10.29, 5.29, 10.01], "O91": [3.28, 10.69, 3.16], "O92": [3.26, 12.01, 11.03], "O93": [10.66, 4.99, 7.04], "O94": [3.22, 2.21, 0.83], "O95": [5.49, 4.56, 7.73], "O96": [4.72, 6.9, 8.0], "O97": [9.01, 1.27, 3.03], "O98": [2.77, 6.39, 3.11], "O99": [7.49, 7.8, 11.74], "O100": [4.89, 6.36, 1.27], "O101": [3.78, 6.2, 5.74], "O102": [10.0, 0.47, 0.26], "O103": [10.79, 9.83, 10.94], "O104": [10.41, 9.2, 7.25], "O105": [5.49, 9.49, 6.96], "B106": [1.11, 5.34, 9.86]}}, "gap_in_hse06_ev": 4.24, "gap_in_r2scan_ev": 3.14, "levels": [{"charges": "+3/+2", "above_valence_edge_in_hse06_ev": 3.47, "below_conduction_edge_in_hse06_ev": 0.78, "above_valence_edge_in_r2scan_ev": 2.78, "notes_on_hse06": ["Here the spin changes on the atoms beside the B, and hardly on the B itself."]}, {"charges": "+2/+1", "above_valence_edge_in_hse06_ev": 3.92, "below_conduction_edge_in_hse06_ev": 0.32, "above_valence_edge_in_r2scan_ev": 2.88, "notes_on_hse06": ["Here a carrier lies mainly on the film's atoms beyond the defect's first neighbours at charge +1, in a trap that the film has anyway or that the defect made."]}], "vertical_levels": [{"from_charge": "+2", "to_charge": "+3", "above_valence_edge_in_hse06_ev": 2.49, "below_conduction_edge_in_hse06_ev": 1.76}], "states_in_hse06": [{"charge": "+3", "unpaired_electrons": 0, "lowest_of_the_charges_tried_at_fermi_levels": "below 3.47 eV", "formation_energy_in_r2scan_ev": -8.09, "correction_included_in_hse06_ev": 0.64, "bonds_of_the_added_B": "O at 1.34, O at 1.36, O at 1.37 Å", "unpaired_electrons_tried_in_either_method": [0], "starts": {"HSE06": 1, "r²SCAN": 11}, "largest_force_ev_per_angstrom": 0.039, "relaxed_positions_of_atoms_that_moved_over_0.15_angstrom": {"Nb3": [2.26, 8.11, 8.73], "Nb5": [4.67, 7.78, 6.05], "Nb11": [10.11, 5.21, 1.24], "Nb12": [1.71, 2.76, 1.55], "Nb15": [6.3, 10.23, 8.78], "Nb17": [6.77, 2.39, 7.77], "Nb20": [3.88, 2.32, 9.78], "Nb21": [2.9, 4.92, 4.47], "Nb22": [8.87, 1.92, 4.82], "Nb25": [8.21, 11.48, 2.2], "Nb28": [3.16, 5.07, 7.72], "Nb30": [3.21, 6.77, 1.42], "O31": [2.26, 3.65, 3.08], "O33": [6.27, 6.6, 6.35], "O34": [5.58, 2.73, 9.45], "O35": [2.93, 3.96, 9.15], "O36": [8.24, 2.36, 6.6], "O38": [3.31, 1.61, 8.15], "O39": [0.98, 2.48, 10.64], "O41": [6.76, 0.51, 8.13], "O43": [7.63, 4.25, 8.33], "O46": [6.54, 5.87, 10.25], "O48": [2.89, 3.81, 6.32], "O50": [2.6, 4.98, 0.72], "O51": [3.11, 8.06, 10.38], "O56": [3.24, 8.69, 5.11], "O59": [0.45, 8.37, 9.75], "O60": [10.02, 10.34, 4.3], "O61": [1.54, 9.69, 7.99], "O62": [5.4, 2.54, 6.7], "O63": [1.62, 9.86, -0.32], "O64": [8.38, 4.67, 1.29], "O67": [2.5, 8.57, 1.57], "O71": [0.86, 1.42, 2.59], "O72": [7.12, 0.16, 0.89], "O74": [1.0, 5.27, 4.93], "O75": [6.84, 8.04, 8.6], "O76": [4.64, 4.4, 4.18], "O82": [1.82, 6.34, 8.2], "O83": [5.68, 3.93, 1.76], "O84": [7.78, 0.24, 5.14], "O86": [11.74, 3.77, 1.06], "O91": [3.23, 10.92, 3.09], "O92": [3.59, 12.16, 11.12], "O95": [4.94, 5.39, 8.15], "O96": [3.87, 7.96, 7.79], "O98": [2.94, 6.34, 3.21], "O100": [4.97, 6.65, 1.22], "O101": [3.55, 6.2, 5.89], "O102": [9.75, 0.43, 0.06], "B106": [1.33, 5.79, 11.75]}}, {"charge": "+2", "unpaired_electrons": 1, "carriers": "on or beside the defect", "lowest_of_the_charges_tried_at_fermi_levels": "above 3.47 eV and below 3.92 eV", "formation_energy_in_r2scan_ev": -5.31, "correction_included_in_hse06_ev": 0.38, "bonds_of_the_added_B": "O at 1.34, O at 1.36, O at 1.36 Å", "atoms_with_most_spin": [{"atom": "Nb12", "spin": 0.68, "from_the_added_atom_angstrom": 2.6, "bonds": "O at 1.80, O at 1.99, O at 2.00, O at 2.12, O at 2.19, O at 2.46 Å"}], "other_minima": [{"uncorrected_energy_over_this_in_hse06_ev": 0.39, "unpaired_electrons": 1, "carriers": "some trapped elsewhere in the film"}], "unpaired_electrons_tried_in_either_method": [1], "starts": {"HSE06": 2, "r²SCAN": 17}, "largest_force_ev_per_angstrom": 0.027, "relaxed_positions_of_atoms_that_moved_over_0.15_angstrom": {"Nb3": [2.27, 8.11, 8.74], "Nb4": [6.57, 5.47, 1.3], "Nb5": [4.66, 7.75, 6.05], "Nb11": [10.1, 5.22, 1.26], "Nb12": [1.75, 2.74, 1.45], "Nb15": [6.32, 10.23, 8.77], "Nb16": [3.0, 10.48, 4.85], "Nb17": [6.79, 2.4, 7.76], "Nb20": [3.92, 2.31, 9.77], "Nb21": [2.87, 4.8, 4.44], "Nb22": [8.9, 1.94, 4.82], "Nb25": [8.22, 11.49, 2.2], "Nb28": [3.18, 5.08, 7.7], "Nb30": [3.19, 6.74, 1.46], "O31": [2.27, 3.65, 3.16], "O33": [6.29, 6.61, 6.37], "O34": [5.63, 2.72, 9.45], "O35": [2.97, 3.93, 9.12], "O36": [8.27, 2.36, 6.61], "O38": [3.34, 1.58, 8.14], "O39": [1.01, 2.42, 10.59], "O41": [6.78, 0.52, 8.11], "O43": [7.64, 4.26, 8.32], "O46": [6.6, 5.86, 10.25], "O48": [2.88, 3.8, 6.31], "O50": [2.56, 4.95, 0.72], "O51": [3.12, 8.09, 10.37], "O54": [5.5, 1.33, 2.34], "O56": [3.25, 8.69, 5.1], "O59": [0.47, 8.37, 9.75], "O60": [10.0, 10.35, 4.29], "O61": [1.55, 9.7, 8.0], "O62": [5.42, 2.56, 6.7], "O63": [1.63, 9.87, -0.29], "O64": [8.38, 4.66, 1.31], "O67": [2.52, 8.56, 1.59], "O72": [7.14, 0.17, 0.88], "O76": [4.69, 4.43, 4.22], "O82": [1.84, 6.33, 8.22], "O83": [5.69, 3.93, 1.77], "O84": [7.79, 0.25, 5.14], "O85": [1.66, 1.48, 5.52], "O86": [11.68, 3.8, 1.09], "O90": [10.13, 5.3, 10.04], "O91": [3.25, 10.93, 3.07], "O92": [3.62, 12.14, 11.09], "O94": [3.34, 2.28, 0.74], "O95": [4.95, 5.42, 8.18], "O96": [3.86, 8.0, 7.78], "O98": [2.98, 6.32, 3.21], "O100": [4.96, 6.61, 1.18], "O101": [3.59, 6.19, 5.92], "O102": [9.76, 0.45, 0.07], "B106": [1.3, 5.79, 11.77]}}, {"charge": "+1", "unpaired_electrons": 2, "carriers": "some trapped elsewhere in the film", "lowest_of_the_charges_tried_at_fermi_levels": "above 3.92 eV", "formation_energy_in_r2scan_ev": -2.44, "correction_included_in_hse06_ev": 0.26, "bonds_of_the_added_B": "O at 1.34, O at 1.36, O at 1.36 Å", "atoms_with_most_spin": [{"atom": "Nb12", "spin": 0.68, "from_the_added_atom_angstrom": 2.6, "bonds": "O at 1.80, O at 1.98, O at 1.99, O at 2.14, O at 2.18, O at 2.46 Å"}, {"atom": "Nb17", "spin": 0.57, "from_the_added_atom_angstrom": 7.5, "bonds": "O at 1.75, O at 1.98, O at 1.99, O at 2.07, O at 2.13 Å"}, {"atom": "Nb15", "spin": 0.13, "from_the_added_atom_angstrom": 7.4, "bonds": "O at 1.81, O at 1.86, O at 1.93, O at 2.01, O at 2.17, O at 2.31 Å"}], "other_minima": [{"uncorrected_energy_over_this_in_hse06_ev": 0.12, "unpaired_electrons": 2}, {"uncorrected_energy_over_this_in_hse06_ev": 0.21, "unpaired_electrons": 0}, {"uncorrected_energy_over_this_in_hse06_ev": 0.43, "unpaired_electrons": 0}, {"uncorrected_energy_over_this_in_hse06_ev": 0.64, "unpaired_electrons": 0, "carriers": "on or beside the defect"}], "unpaired_electrons_tried_in_either_method": [0, 2], "starts": {"HSE06": 6, "r²SCAN": 32}, "largest_force_ev_per_angstrom": 0.02, "relaxed_positions_of_atoms_that_moved_over_0.15_angstrom": {"Nb3": [2.27, 8.11, 8.74], "Nb4": [6.55, 5.47, 1.29], "Nb5": [4.65, 7.75, 6.05], "Nb11": [10.09, 5.22, 1.23], "Nb12": [1.72, 2.73, 1.48], "Nb16": [3.0, 10.5, 4.86], "Nb17": [6.7, 2.44, 7.8], "Nb20": [3.83, 2.31, 9.81], "Nb21": [2.85, 4.79, 4.45], "Nb25": [8.24, 11.48, 2.22], "Nb28": [3.18, 5.08, 7.71], "Nb30": [3.18, 6.74, 1.46], "O32": [10.43, 5.4, 3.01], "O33": [6.29, 6.6, 6.37], "O34": [5.53, 2.69, 9.49], "O35": [2.93, 3.97, 9.13], "O36": [8.31, 2.36, 6.62], "O38": [3.24, 1.59, 8.16], "O39": [1.05, 2.39, 10.58], "O41": [6.74, 0.49, 8.1], "O43": [7.65, 4.27, 8.33], "O46": [6.57, 5.85, 10.25], "O48": [2.85, 3.81, 6.32], "O50": [2.55, 4.93, 0.73], "O51": [3.1, 8.04, 10.38], "O54": [5.5, 1.33, 2.35], "O56": [3.24, 8.71, 5.12], "O59": [0.46, 8.36, 9.74], "O60": [10.01, 10.33, 4.32], "O61": [1.56, 9.7, 8.0], "O62": [5.32, 2.54, 6.72], "O63": [1.63, 9.85, -0.3], "O64": [8.37, 4.67, 1.3], "O67": [2.5, 8.55, 1.59], "O72": [7.15, 0.16, 0.9], "O76": [4.67, 4.42, 4.2], "O82": [1.83, 6.34, 8.19], "O83": [5.69, 3.93, 1.78], "O84": [7.78, 0.24, 5.14], "O85": [1.66, 1.5, 5.52], "O86": [11.67, 3.79, 1.08], "O90": [10.13, 5.3, 10.03], "O91": [3.26, 10.93, 3.08], "O92": [3.61, 12.13, 11.13], "O95": [4.95, 5.4, 8.16], "O96": [3.88, 7.98, 7.79], "O98": [2.96, 6.31, 3.21], "O100": [4.94, 6.62, 1.19], "O101": [3.59, 6.19, 5.91], "O102": [9.78, 0.44, 0.08], "B106": [1.29, 5.77, 11.77]}}], "notes_on_the_results": {"warnings": ["A later check found that this learned potential's quench tends to leave Nb₂O₅ too open. We haven't tested how that affects the defects."]}}